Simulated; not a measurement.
{"formula": "SrMg3Ni", "space_group": "Pm-3m", "property": "Bader charges", "method": {"name": "r²SCAN, with Bader's analysis of the density", "program": "our DFT code", "known_error": "In our tests on over 100 crystals, our DFT code's and VASP's mean charges of an element differed by 0.01 e in the median, and by about 0.3 e at most, in perchlorates, where our DFT code's match a calculation with all the electrons."}, "notes": ["A Bader charge is not an oxidation state: in a salt it's usually smaller, and in an alloy it also counts how the atoms share the space.", "Our own script averages the atoms' charges, and gives any maximum of the density on a bond between two like atoms of a non-metal or metalloid to those atoms.", "Electrons between the atoms, as in an electride, count as an atom's unless the density has a maximum there."], "values": {"mean_charges_e": {"Sr": 1.21, "Mg": 1.1, "Ni": -4.53}, "mean_basin_volumes_Å3": {"Sr": 23.5, "Mg": 12.9, "Ni": 61.3}}, "structure": {"cell": {"a": 4.981}, "sites": [["Sr", "1a", 0, 0, 0], ["Mg", "3c", 0, 0.5, 0.5], ["Ni", "1b", 0.5, 0.5, 0.5]], "relaxed_in": "r²SCAN", "starting_structure": "a calculated one from the Alexandria database"}, "ground_state": {"method": "r²SCAN", "program": "our DFT code", "energy_above_hull_meV_per_atom": 82, "magnetic_order": "none"}, "run_times": {"this_property": ["Our DFT code, r²SCAN single point with Bader charges (5 atoms, 686 k-points): 9 s on 4 vCPUs (AMD EPYC)."]}}